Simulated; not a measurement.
{"defect": "interstitial O", "place": "0.7 Å into the Si from interface 2, the lower (001) face of Si under Al₂O₃", "stack": "Al₂O₃ on Si(001)", "series": ["interstitial O in a stack of Al₂O₃ on Si(001), by its depth at interface 2, the lower (001) face of Si under Al₂O₃"], "model": "The clean cell has 255 atoms and is 10.9 × 10.9 Å in the plane. It repeats 17 Å of Si and 15 Å of amorphous Al₂O₃, with no vacuum. The cell is a periodic stack of 17 Å of Si(001), at its own r²SCAN lattice in the plane, and 15 Å of amorphous Al₂O₃, of about 3.2 g/cm³. The channel's two faces have 24 Si–O and 4 Si–H bonds, and 2 Si–Si between their own atoms. The film has just enough oxygen to close every shell. The learned potentials NEP89 and PET-MAD melted the film and cooled it over about 110 ps, with restraints that kept the faces' chosen bonds, the layers and a small dipole, and kept it from crystallising. It was chosen from several such quenches for a clean gap and a weak field in the channel, in r²SCAN. r²SCAN made and undid 12 defects in it, to let it settle, and relaxed its atoms and its period. A real interface has many local structures, and this is only one model. The disorder of so small a cell leaves a built-in field of about 0.7 V/nm in the film, in HSE06, which shifts its levels with depth.", "method": "Plane-wave PAW DFT in our DFT code, with waves that fade out about a cutoff of 510 eV and end at 561, the one k-point (¼, ¼, ¼) and 0.01 eV of Gaussian smearing. The meta-GGA r²SCAN and the screened hybrid HSE06 each relaxed all the atoms, at a fixed lattice. The learned potential PET-MAD, which knows no charge, relaxed 78 starts near this site and proposed 21 forms. Rough neutral single points, and then the relaxed states' orbitals, suggested which charges could be stable with the Fermi level between about -1.6 and 2.0 eV on HSE06's scale below. No charge past ±4 was tried, nor past ±2 in a cell that differs from the clean one only by an O atom or an added H. r²SCAN relaxed the likeliest forms, and some that were built by rule, with the charge +2, +1, 0, −1 or −2. In each charge that it held, it also relaxed any new form among the lowest two that another learned potential found from those forms and 32 or more distortions. That search had two rounds, whose starts and forms are counted together, repeats included. The second had more and other distortions, and handed up to twice as many forms to r²SCAN. HSE06 relaxed the lowest of them and further starts, with the charge +1 or 0. Each charge's lowest state was then solved again, in every functional, with a free spin and a search for lower electronic states. A charge counts only if it stays at the defect. Its periodic images are removed by this study's own solution of Komsa and Pasquarello's model, with a Gaussian charge and a fitted dipole between layers of calculated permittivity, lined up at the far atoms. As a check, HSE06 relaxed each state again in a cell of twice the area, without that search. A layer's band edges are calculated apart, in the same functional on a k-mesh, and lined up by the potential at its inner atoms. They are the bulk material's, and lack a thin layer's confinement, though a monolayer's are those of the lone sheet. A crystal's have r²SCAN's shift from spin–orbit coupling, which nothing else has, and a glass's lie in the tails of its bands. No energy has vibrations or temperature.", "known_errors": "Against 10 measured levels of dangling bonds at Si and SiC under SiO₂, HSE06 was 0.58 eV off on average (28% of the gap). That failed our check, as it did no better between like cases than predicting no change. On Si its +1/0 levels were on average 0.31 eV too low (28%), and its 0/−1 levels 0.13 eV too high (12%). On SiC those of a C adatom over a second-layer C, which may not be the measured centre, were 2.01 eV too high (62%). Against 46 measured levels of main-group defects in bulk crystals, placed in the middle of such stacks' channels, HSE06 gave a value for 43, and was 0.13 eV off on average (7% of the gap). That missed our marks, but beat predicting no change between like cases. Against 24 measured levels of transition metals placed likewise, HSE06 was 0.18 eV off on average (13% of the gap). That passed our check. Against 9 measured levels in insulators, which are less surely assigned, HSE06 gave a value for 7, and was 0.54 eV off on average (8% of the insulator's calculated gap), mostly too low. That missed our marks, but beat predicting no change between like cases. Against 36 measured valence offsets at insulators, HSE06 was 0.73 eV off on average (36% of their size), mostly too low. That missed our marks, but beat predicting no change between like cases. HSE06's isotropic hyperfine couplings were a median of 22% from 9 measured ones. That missed our marks, but beat predicting no change between like cases. This stack's HSE06 barrier for holes from Si into amorphous Al₂O₃, as a mean over its interfaces, is 0.44 eV (14%) under the median of 4 laboratories' measurements, which span 0.8 eV. This stack's HSE06 barrier for electrons from the valence edge of Si into amorphous Al₂O₃, as a mean over its interfaces, is 0.74 eV (22%) under the median of 2 laboratories' measurements. A 4×4 k-mesh moved r²SCAN's formation energies of seven defects by up to 0.03 eV (about 1%) in a stack on Si that is 12 Å wide, and a Si vacancy's by 0.18 eV (about 5%) in one of 11 Å. The search for forms had one round unless the method says two, and it can miss a lower one, above all in a glass. After one round, a harder search put some charge over 0.1 eV lower in r²SCAN in 18 of 70 random defects, by 0.55 eV on average (19% of those formation energies) and up to 1.3. After two, a third round did so in 8 of 50 others, by 0.47 eV on average (23% of those formation energies) and up to 1.0. A state with fewer than two unpaired electrons had our DFT code's light search for lower electronic states, and its standard one lowered none of 180 such states. In 139 defects, VASP's r²SCAN levels on the same structures differed by 0.02 eV on average (0.8% of the first layer's HSE06 gap).", "notes": ["None of the other charges that were tried gave HSE06 a deep level in that range. This cell can't show a shallow level."], "conventions": "Edges, levels and orbitals count from each functional's own valence edge of Si, where that layer comes nearest to the defect. A formation energy has the Fermi level there, and exchanges atoms with O₂ molecules. Atoms keep their numbers in the clean stack. The near atoms' places count from the defect's centre, with z across the layers. Each is at its periodic image nearest that, so a bond may cross the cell's edge. An IAO charge is an atom's charge in our DFT code's intrinsic atomic orbitals.", "band_edges_eV": {"HSE06": {"Si": {"valence": 0.0, "conduction": 1.13}, "amorphous Al₂O₃": {"valence": -3.43, "conduction": 2.01}}, "HISS": {"Si": {"valence": 0.0, "conduction": 1.41}, "amorphous Al₂O₃": {"valence": -3.88, "conduction": 2.63}}, "TASK": {"Si": {"valence": 0.0, "conduction": 1.0}, "amorphous Al₂O₃": {"valence": -3.11, "conduction": 3.01}}, "r²SCAN": {"Si": {"valence": 0.0, "conduction": 0.76}, "amorphous Al₂O₃": {"valence": -2.83, "conduction": 1.54}}, "G₀W₀ from HSE06, in the bulk crystal, on HSE06's scale, with no like correction to the defect's levels": {"known_error": "G₀W₀'s edges aren't shown to be better than the hybrids'. It has no vertex terms or vibrations, its gap of Si is 1.41 eV, or 26% over the 1.12 measured at room temperature, and a start from r²SCAN made seven crystals' gaps 6 to 15% narrower.", "Si": {"valence": -0.55, "conduction": 0.86}}}, "lowest held charges as the Fermi level rises through the gap of Si": {"HSE06": ["0"], "HISS": ["0"], "TASK": ["0"], "r²SCAN": ["0"]}, "charge_states": [{"charge": "0", "formation_energy_eV": {"HSE06": -3.83, "HISS": -4.16, "r²SCAN": -4.0}, "in_HSE06": {"net_spin_moment_mu_B": 0, "atoms": [{"atom": "O256", "bonds_angstrom": {"Si6": 1.608, "Si14": 1.663}, "bond_angles_degrees": [134.4], "iao_charge": -0.9}, {"atom": "Si6", "bonds_angstrom": {"O124": 1.585, "O256": 1.608, "O117": 1.72, "Si13": 2.306}, "bond_angles_degrees": [103.4, 106.0, 107.0, 109.7, 113.5, 117.4], "iao_charge": 1.43, "iao_charge_in_the_clean_stack": 1.03}, {"atom": "Si14", "bonds_angstrom": {"O256": 1.663, "Si24": 2.327, "Si3": 2.332, "Si17": 2.366}, "bond_angles_degrees": [99.5, 99.9, 105.9, 110.8, 120.3, 120.9], "iao_charge": 0.45, "iao_charge_in_the_clean_stack": -0.18}], "new_bonds_angstrom": {"Si6–O256": 1.61, "Si14–O256": 1.66}, "broken_bonds_angstrom": {"Si6–Si14": 3.02}, "largest_move_of_a_host_atom_angstrom": {"within 5 Å": 0.57, "beyond": 0.16}, "included_correction_for_periodic_images_eV": 0.0, "near_atoms_angstrom": {"O256": [0.0, 0.0, 0.0], "Si6": [-0.39, -1.46, -0.55], "Si14": [1.09, 0.57, 1.12], "O117": [1.13, -2.18, -0.9], "O124": [-1.21, -1.43, -1.9], "O121": [1.73, 1.86, -1.59], "Si3": [2.64, 1.55, -0.31], "Si24": [-0.33, 1.88, 2.42], "Si13": [-1.73, -2.53, 0.99], "O142": [1.26, -0.66, -3.1], "Si17": [2.31, -0.94, 2.47], "Al255": [1.19, 1.25, -3.11], "Al133": [-1.34, -0.56, -3.36], "O222": [-0.67, 1.05, -3.45], "Si15": [-1.76, 3.16, 1.02], "O125": [-3.11, 1.4, -1.72], "O116": [3.82, 0.46, -0.78]}}, "change of HSE06's formation energy in a cell of twice the area, eV": -0.13, "higher_forms_without_the_electronic_search": {"r²SCAN": [{"eV_higher": 0.37, "net_spin_moment_mu_B": 0, "new_bonds_angstrom": {"Si1–O256": 1.69, "Si6–O256": 1.75, "Si16–O117": 1.67, "Al182–O256": 2.08, "O227–Al253": 2.11}, "broken_bonds_angstrom": {"Si1–Si16": 3.03, "Si6–O117": 3.83, "O117–Al182": 3.9}}, {"eV_higher": 0.76, "net_spin_moment_mu_B": 0, "new_bonds_angstrom": {"Si1–O256": 1.73, "Si6–O256": 1.71, "Si13–O117": 1.64, "Al182–O256": 1.9}, "broken_bonds_angstrom": {"Si1–O117": 3.18, "Si6–Si13": 3.06, "O117–Al182": 4.39}}, {"eV_higher": 1.99, "net_spin_moment_mu_B": 0, "new_bonds_angstrom": {"Si6–Al133": 2.45, "Si6–O256": 1.62, "Si13–O124": 1.64, "Si14–O256": 1.66}, "broken_bonds_angstrom": {"Si6–Si13": 3.13, "Si6–Si14": 3.09, "O124–Al133": 3.46}}]}}], "to_add_to_HSE06's_formation_energies_eV": {"with O from amorphous Al₂O₃ that is in equilibrium with the element Al": 5.0}, "charges_tried_and_not_held": {"HSE06": {"+1": "a hole lay in the stack's own filled states, wholly or in part"}, "r²SCAN": {"+2": "a hole lay in the stack's own filled states, wholly or in part", "+1": "a hole lay in the stack's own filled states, wholly or in part", "−1": "an electron lay in the stack's own empty states, wholly or in part", "−2": "an electron lay in the stack's own empty states, wholly or in part"}}, "agreement_of_the_functionals": {"formation_energies_of_one_sign": "1 of 1"}, "run_times": ["r²SCAN relaxation in our DFT code (255 atoms): 63 s on 16 vCPUs (AMD EPYC).", "search of the defect's forms with the learned potential PET-MAD, 2 runs (256 atoms): 496 to 545 s each on 16 vCPUs (AMD EPYC, Intel Xeon).", "r²SCAN single point with a search for lower states in our DFT code (255 atoms): 123 s on 16 vCPUs (AMD EPYC).", "r²SCAN rough single points on the proposed forms in our DFT code, 6 runs (256 atoms): 52 to 135 s each on 16 vCPUs (AMD EPYC 9755, Intel Xeon, Intel Xeon 6975P-C).", "r²SCAN relaxation in our DFT code, 12 runs (256 atoms): 11 to 25 s each on one H100.", "relaxations with a learned potential, and not DFT, 2 runs (256 atoms): 6 to 25 s each on one shared H100.", "r²SCAN single point with a search for lower states in our DFT code (256 atoms): 11 s on one H100.", "HSE06 relaxation in our DFT code (255 atoms): 289 s on 16 vCPUs (AMD EPYC).", "HSE06 single point with a search for lower states in our DFT code (255 atoms): 433 s on 32 vCPUs (AMD EPYC).", "HSE06 relaxation in our DFT code, 3 runs (256 to 511 atoms): 14 to 34 s each on one H100.", "HSE06 single point with a search for lower states in our DFT code (256 atoms): 32 s on one H100.", "HISS single point with a search for lower states in our DFT code (256 atoms): 47 s on one H100.", "HISS single point with a search for lower states in our DFT code (255 atoms): 512 s on 32 vCPUs (AMD EPYC).", "TASK single point with a search for lower states in our DFT code (256 atoms): 12 s on one H100.", "TASK single point with a search for lower states in our DFT code (255 atoms): 87 s on 16 vCPUs (AMD EPYC).", "HSE06 relaxation in our DFT code (510 atoms): 31 s on one H200."]}